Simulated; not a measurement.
{"fragment": "C2H6", "formula": "C2H6", "face": "Rh(111)", "about": "Part of a network of reactions for the thermal atomic layer deposition of Rh on itself. The slab was cut from the crystal at rev-vdW-DF2's lattice (a = 3.811 Å), and is 6.6 Å thick, with its lowest 50% of atoms held. In rev-vdW-DF2's tests of this slab with Cl, CO and an adatom, a finer k-mesh than the energies' moved an energy of adsorption by up to 0.01 eV (0.6%), a wider cell (where the site was the same) by 0.04 eV (2.1%), and more held layers by 0.06 eV (3.0%), where the percentages are of those energies' mean size. The clean slab has no moment in rev-vdW-DF2, but r²SCAN+rVV10 has a magnetic state that is 3 meV an atom lower, which isn't used.", "method": "Plane-wave PAW DFT. rev-vdW-DF2 made the structures and vibrations, from starts that learned potentials proposed, and r²SCAN+rVV10, optB88-vdW and RPBE are single points on those structures. optB88-vdW is close kin to rev-vdW-DF2, so their agreement shows little, and RPBE has no dispersion, so it binds large fragments too weakly. A star marks what is adsorbed. Each fragment is alone in its cell on a clean face, where a film that grows is crowded and rough. Energies are electronic, with no zero-point energy unless they say so. The slab is Rh64, with its lowest 32 atoms held, in a cell of 1.01 nm² by 25 Å, with a dipole correction. Its k-mesh is 2×2 shifted for structures and 3×3 shifted for energies, which are extrapolated from a Gaussian smearing of 0.2 eV. Each energy had a search for lower electronic states. rev-vdW-DF2's also tested for a magnet, and the other methods have spin only where it found one. Free molecules and solids were relaxed in rev-vdW-DF2 too, in cells and meshes of their own, and each method has one cutoff for them and the slab. Atoms count as bonded within 1.22 times the sum of their covalent radii plus 0.1 Å, and hollows of different stacking aren't told apart. Wavenumbers are with the slab held still, so by the reduced mass the stretch of a bond to one of its atoms is too low, by up to about half where that atom is much the lighter.", "search": "The learned potential PET-MAD relaxed 40 starts, which were made by docking it at random sites. It then tried 16 changes to the lowest. Another learned potential relaxed 96 more starts. DFT relaxed 5 of the proposed structures.", "known_errors": ["Against 9 binding energies of H, O and small molecules on Ru, Rh and Ir, derived from measurements, the mean absolute error was 0.33 eV (29% of the mean size) in rev-vdW-DF2, 0.49 (43%) in r²SCAN+rVV10, 0.33 (29%) in optB88-vdW and 0.29 (25%) in RPBE. In rev-vdW-DF2, all of them were too strong. RPBE's error is mostly that of NH₃ and two alkanes, which it binds too weakly or not at all. In rev-vdW-DF2, 7 differences between them of over 0.2 eV (0.61 on average) were 25% off, and 100% had the right sign. So rev-vdW-DF2 missed our pass mark (0.2 eV and 25%, with differences under 50% off and 85% right in sign). Trends between faces are barely tested. No measured case had a halogen, a precursor or a large ligand, or was on Mo or a compound.", "A random 75 early fragments were searched again, about three times as hard and from another seed. In rev-vdW-DF2 that found a state over 0.1 eV lower (3% of a mean formation energy) in 6 of them, by at most 0.8 eV. The larger ones among them had had about 50 to 65 starts on PET-MAD, where later ones have 112."], "adsorption_energy_eV": {"reaction": "C2H6(g) → C2H6*", "rev-vdW-DF2": -0.29, "r²SCAN+rVV10": -0.4, "optB88-vdW": -0.35, "RPBE": 0.22, "range": "0.62 eV, 197% of their mean size (0.11 eV without RPBE)", "signs": "differ, but only by RPBE's"}, "formation_energy_eV": {"reaction": "2 CH4(g) → C2H6* + H2(g)", "rev-vdW-DF2": 0.42, "r²SCAN+rVV10": 0.4, "optB88-vdW": 0.36, "RPBE": 1.04, "range": "0.68 eV, 123% of their mean size (0.06 eV without RPBE)", "signs": "agree"}, "desorption": {"about": "Whole, by detailed balance with an ideal gas, assuming that every collision sticks with no barrier, on 15 sites a nm². It may react sooner. The adsorbate's atoms vibrate harmonically on a rigid slab, with imaginary modes and those under 50 cm⁻¹ raised to that, which understates the entropy of what is loosely bound.", "°C": [200, 300, 400], "rev-vdW-DF2_zero_point_change_on_adsorbing_eV": -0.02, "free_energy_of_adsorption_at_10_Pa_eV": {"rev-vdW-DF2": [0.66, 0.85, 1.04], "r²SCAN+rVV10": [0.55, 0.74, 0.93], "optB88-vdW": [0.6, 0.8, 0.98]}, "log10_rate_constant_per_s": {"rev-vdW-DF2": [11.2, 11.6, 11.9], "r²SCAN+rVV10": [10.1, 10.7, 11.1], "optB88-vdW": [10.6, 11.1, 11.5], "range": [1.1, 0.9, 0.8]}, "unbound_at_this_structure_or_too_weakly_bound_for_a_rate_in": ["RPBE"]}, "in_rev-vdW-DF2": {"bonded": "no bond to the slab", "bonds_to_the_slab_Å": "none, and the nearest contact is 2.35 Å", "own_bonds_Å": {"C1–H2": 1.1, "C1–H3": 1.1, "C1–H4": 1.11, "C1–C5": 1.52, "C5–H6": 1.1, "C5–H7": 1.1, "C5–H8": 1.11}, "bader_charge_e": -0.0, "bader_charges_e": {"C1": 0.03, "H2": 0.0, "H3": -0.0, "H4": -0.03, "C5": 0.03, "H6": -0.0, "H7": 0.0, "H8": -0.03}, "work_function_eV": {"clean": 5.43, "with_it": 5.08}, "largest_move_of_a_slab_atom_Å": 0.01, "wavenumbers_cm-1": "24 39 65 73 94 138 315 773 793 988 1140 1169 1338 1349 1400 1403 1430 1431 2764 2781 2959 2965 3003 3015", "structure_Å": "C1 0.00 0.00 3.26; H2 0.56 -0.38 4.13; H3 0.09 1.10 3.24; H4 0.53 -0.39 2.36; C5 -1.45 -0.46 3.27; H6 -1.54 -1.55 3.26; H7 -1.99 -0.08 4.15; H8 -2.00 -0.08 2.38"}, "run_times": ["a search for a fragment's poses with the learned potential PET-MAD (72 atoms): 104 s on 16 vCPUs (AMD EPYC).", "relaxations with a learned potential, and not DFT (72 atoms): 8 s on one shared H100.", "rev-vdW-DF2 relaxation of a slab, 6 runs (64 to 72 atoms): 27 to 188 s each on 16 vCPUs (AMD EPYC).", "rev-vdW-DF2 single point on a slab, with a search for lower electronic states, 3 runs (64 to 72 atoms): 18 to 247 s each on 16 vCPUs (AMD EPYC).", "r²SCAN+rVV10 single point on a slab, with a search for lower electronic states, 2 runs (64 to 72 atoms): 101 to 121 s each on 16 vCPUs (AMD EPYC).", "optB88-vdW single point on a slab, with a search for lower electronic states, 2 runs (64 to 72 atoms): 40 to 45 s each on 16 vCPUs (AMD EPYC).", "RPBE single point on a slab, with a search for lower electronic states, 2 runs (64 to 72 atoms): 29 to 32 s each on 16 vCPUs (AMD EPYC).", "rev-vdW-DF2 force constants of an adsorbate by finite differences in the DFT code, 2 runs (72 atoms): 299 to 342 s each on 16 vCPUs (AMD EPYC)."]}